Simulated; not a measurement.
{"material": "amorphous SiO₂/largely crystalline HfO₂ with an oxide layer of 50% Dy and 50% Ra", "family": "dipole layers between amorphous silica and largely crystalline hafnia", "design": {"dopant": "Dy", "codopant": "Ra", "share": 50}, "added_cations_1e14_per_cm2": {"Dy": 3.63, "Ra": 3.63}, "method": "Learned potentials made this structure. NEP89 quenched the two films, and PET-MAD relaxed them, and then, with every mass set to 25 u, melted the middle of the stack at 5000 K, held it at 3200 K for 4.5 ps, cooled it to 1400 K in 9 ps and then to 100 K, and relaxed it. r²SCAN in our DFT code at 500 eV (PAW, Γ point, dipole correction) then relaxed it for up to 12 steps, towards 0.12 eV/Å. Atoms tagged 0 stayed where the potentials put them, and those tagged 2 moved as one body. The undoped stacks' and crystalline oxides' values were calculated beforehand in our DFT code, with the same PAW files. A threshold shift is the vacuum step of a blank, which is the same stack with a layer of HfO₂, less this stack's. The learned potential is poor for open 4f shells, so it melted Y in place of Dy, and only the DFT relaxation tells the two apart. There Dy is trivalent, with its 4f electrons held in the core, so their levels are left out of the gap.", "check_against_measurements": "This method missed its check: for six elements, differences between mean shifts were 0.32 V off, where 0.25 was allowed and predicting no change gives 0.44. That supports a large change's direction, and not its size. The other quantities are unchecked. Measured with Dy alone, in other stacks: about −0.25 V from a 1 nm cap, of which an unknown share reached the interface (Van Elshocht et al., Journal of Vacuum Science and Technology B 27, 209, 2009). No measured shift was compared for Ra.", "limits": "There is no silicon channel, gate metal or fixed charge, and the layer was put at the interface by hand. The potentials have no explicit long-range electrostatics. PET-MAD's energies favour large dipoles more than r²SCAN's do, so it probably exaggerates differences between layers. The slab's free faces can set its gap. The melt's height is fixed by an assumed volume for each oxide, which the added thickness mostly repeats.", "note": "This is one small glass. Its step scatters from glass to glass by 0.6 to 1.2 V, depending on the layer, so only the mean of many is a prediction. A state's shares are as our DFT code divides it among the atoms, and another division would give other shares.", "caution": "Some of these results are doubtful; see the notes after them.", "zero_of_the_shifts": "The blank only adds HfO₂ to HfO₂, which should shift nothing, yet its vacuum step lies 0.26 ± 0.05 V from that of the stack with no layer, for an unknown cause. So the zero of these shifts is unsure by about that much, and those from the blank were mostly more negative than the measured ones.", "threshold_shift_of_all_cells_V": {"mean": -0.805, "standard_error": 0.084, "cells": 126, "mean_from_the_stack_with_no_layer": -0.534}, "r2SCAN": {"vacuum_step_hafnia_less_silica_eV": -0.647, "slab_gap_eV": 4.268, "highest_filled_state_shares": {"O": 0.95, "Si": 0.0, "Hf": 0.05, "Dy": 0.0, "Ra": 0.01}, "lowest_empty_state_shares": {"O": 0.42, "Si": 0.0, "Hf": 0.57, "Dy": 0.0, "Ra": 0.01}, "threshold_shift_V": -1.033, "largest_force_left_eV_per_angstrom": 0.07, "dopants": {"Dy": {"effective_coordination_number": 4.47, "oxygen_bond_angstrom": 2.209, "share_of_its_oxygens_on_Si": 0.76, "share_of_its_oxygens_on_Hf": 0.29}, "Ra": {"effective_coordination_number": 6.38, "oxygen_bond_angstrom": 2.841, "share_of_its_oxygens_on_Si": 0.3, "share_of_its_oxygens_on_Hf": 0.74}}, "Si_O_Si_bridges": 40, "oxygens_on_one_Si": 16, "O_O_bonds": 0}, "structure_from_the_learned_potentials": {"cell_angstrom": [10.5, 10.5, 30.0], "elements": "O O Si O O Si O Si Si O O O Si O O O O O O O O O O Si O O O O O Si Si O Si Si O O O O Si O O O O Si Si O Si Si Si O O Si Si O Si O O O Si O O O Si O Si O O Si O O O Si O O Hf O O O Hf O Hf O O O O O O Hf O O Hf O O O O O Hf O Hf O Hf O Hf O Hf Hf O Hf Hf Hf O Hf O O Hf O O Hf O Hf O Hf O O O O O O O O Hf Hf O Hf O O O O Hf O Hf O O O O O O Dy O Dy O Ra Ra O Ra Dy O O Ra O O Dy", "tags": "101110010000011110111100011001100101111000100010100000101101001000011010121221211211122112111121122211222212222121212122112212211112111222211212111111111111111111", "positions_angstrom": [[7.025, 8.141, 11.685], [4.267, 9.809, 8.919], [3.389, 8.44, 11.628], [0.665, 1.668, 15.978], [10.193, 1.39, 12.0], [1.011, 0.326, 6.871], [6.202, 9.382, 6.998], [9.418, 10.477, 12.282], [4.406, 6.244, 7.34], [1.91, 1.123, 5.77], [3.037, 5.492, 7.731], [6.726, 3.792, 5.31], [10.164, 8.204, 6.759], [1.032, 6.336, 10.168], [1.218, 6.186, 14.386], [3.75, 5.545, 14.109], [8.291, 3.116, 11.823], [7.624, 4.59, 7.729], [2.894, 1.132, 10.274], [4.229, 7.151, 11.144], [2.36, 9.037, 10.507], [4.33, 9.636, 12.176], [8.337, 10.475, 7.989], [10.288, 6.881, 9.3], [7.386, 8.302, 9.037], [2.063, 4.009, 9.525], [8.923, 9.814, 10.842], [5.408, 3.419, 7.592], [9.9, 5.67, 8.294], [2.436, 6.099, 13.306], [5.084, 4.692, 13.596], [10.489, 1.35, 7.577], [3.357, 1.663, 6.297], [1.353, 4.841, 10.714], [8.288, 2.269, 6.657], [0.099, 3.945, 11.169], [2.219, 5.091, 12.064], [4.537, 5.222, 17.752], [8.118, 8.446, 10.525], [9.252, 4.658, 5.807], [2.946, 2.609, 7.578], [0.332, 9.541, 6.146], [4.82, 4.002, 12.167], [2.288, 4.052, 7.906], [7.985, 3.82, 6.338], [8.599, 2.178, 9.293], [7.54, 2.56, 10.501], [4.647, 9.438, 7.378], [2.784, 10.256, 9.48], [0.233, 6.815, 6.124], [1.908, 10.267, 8.096], [6.268, 4.406, 8.582], [8.918, 1.454, 7.895], [4.84, 5.424, 5.974], [5.626, 10.127, 16.287], [10.433, 8.205, 8.373], [10.228, 3.452, 13.736], [6.657, 3.999, 10.074], [7.622, 9.087, 7.652], [9.134, 7.156, 10.433], [4.16, 0.255, 6.524], [5.475, 5.844, 8.549], [9.872, 2.967, 12.241], [4.175, 7.852, 7.13], [10.364, 5.351, 6.762], [8.543, 8.26, 6.599], [1.026, 4.237, 6.905], [5.096, 2.113, 15.065], [6.238, 5.815, 13.378], [4.233, 2.712, 5.38], [6.396, 1.497, 10.796], [5.255, 3.833, 5.996], [9.434, 4.183, 16.648], [6.714, 0.742, 24.629], [9.316, 2.377, 20.683], [6.717, 4.242, 24.639], [1.463, 0.74, 24.63], [2.571, 4.106, 19.795], [2.758, 9.483, 24.261], [2.761, 0.468, 20.684], [9.418, 7.734, 19.446], [9.484, 2.49, 22.87], [0.198, 0.954, 21.03], [10.454, 2.65, 19.045], [4.138, 9.906, 15.745], [9.156, 7.742, 24.682], [6.762, 5.989, 22.677], [0.536, 8.202, 14.345], [3.87, 2.252, 16.136], [6.759, 9.492, 22.672], [1.581, 5.779, 20.577], [7.897, 1.082, 20.319], [2.772, 7.298, 20.1], [5.352, 8.942, 20.129], [6.763, 2.499, 22.675], [8.088, 7.89, 20.91], [9.531, 4.554, 18.574], [1.511, 5.986, 22.677], [2.761, 2.486, 24.263], [6.715, 7.743, 24.631], [1.784, 9.118, 20.294], [8.353, 6.207, 18.463], [8.01, 9.489, 24.256], [4.231, 9.485, 22.87], [0.097, 0.74, 23.156], [8.011, 2.488, 24.26], [5.024, 2.288, 18.901], [8.011, 5.989, 24.263], [2.76, 5.984, 24.265], [0.096, 7.739, 23.157], [3.904, 7.736, 24.688], [0.49, 3.53, 15.603], [3.909, 4.235, 24.689], [9.416, 7.958, 15.342], [5.345, 7.737, 23.16], [0.359, 7.614, 21.039], [4.233, 5.987, 22.877], [1.75, 2.203, 20.257], [1.463, 7.736, 24.632], [0.1, 4.24, 23.16], [5.388, 4.182, 21.084], [4.39, 0.2, 19.359], [9.155, 0.737, 24.681], [9.482, 9.49, 22.864], [1.37, 9.175, 15.773], [3.903, 0.731, 24.683], [1.513, 2.496, 22.676], [7.989, 3.69, 19.741], [0.101, 4.158, 21.054], [5.717, 10.237, 17.872], [7.165, 9.612, 20.5], [5.35, 4.239, 23.164], [5.569, 3.666, 14.782], [6.261, 2.605, 20.399], [8.128, 0.173, 13.225], [4.236, 2.489, 22.876], [1.509, 9.487, 22.674], [9.159, 4.237, 24.683], [5.345, 0.737, 23.158], [0.382, 9.083, 18.925], [3.532, 3.551, 17.831], [1.466, 4.239, 24.638], [6.237, 1.119, 15.727], [9.483, 5.989, 22.873], [10.473, 9.466, 12.967], [0.394, 6.006, 18.942], [5.511, 0.795, 21.033], [6.176, 9.852, 13.331], [1.959, 4.269, 16.75], [4.415, 1.834, 11.546], [4.836, 1.386, 13.643], [9.064, 10.414, 16.577], [7.533, 6.41, 15.705], [2.969, 9.524, 18.522], [5.876, 6.31, 19.745], [6.015, 6.172, 11.241], [2.544, 1.741, 18.475], [8.179, 9.174, 18.755], [2.729, 7.118, 17.099], [2.474, 7.72, 12.894], [6.589, 9.076, 15.479], [2.408, 0.427, 16.633]]}, "structure_after_r2SCAN": {"cell_angstrom": [10.5, 10.5, 30.0], "elements": "O O Si O O Si O Si Si O O O Si O O O O O O O O O O Si O O O O O Si Si O Si Si O O O O Si O O O O Si Si O Si Si Si O O Si Si O Si O O O Si O O O Si O Si O O Si O O O Si O O Hf O O O Hf O Hf O O O O O O Hf O O Hf O O O O O Hf O Hf O Hf O Hf O Hf Hf O Hf Hf Hf O Hf O O Hf O O Hf O Hf O Hf O O O O O O O O Hf Hf O Hf O O O O Hf O Hf O O O O O O Dy O Dy O Ra Ra O Ra Dy O O Ra O O Dy", "tags": "101110010000011110111100011001100101111000100010100000101101001000011010121221211211122112111121122211222212222121212122112212211112111222211212111111111111111111", "positions_angstrom": [[7.02, 8.096, 11.651], [4.267, 9.809, 8.919], [3.397, 8.268, 11.526], [0.598, 1.394, 15.766], [10.198, 1.343, 11.878], [1.011, 0.326, 6.871], [6.202, 9.382, 6.998], [9.474, 10.414, 12.216], [4.406, 6.244, 7.34], [1.91, 1.123, 5.77], [3.037, 5.492, 7.731], [6.726, 3.792, 5.31], [10.164, 8.204, 6.759], [1.024, 6.303, 10.158], [1.237, 6.052, 14.324], [3.751, 5.368, 14.023], [8.247, 3.038, 11.82], [7.624, 4.59, 7.729], [2.769, 1.025, 10.297], [4.216, 6.982, 10.995], [2.359, 8.878, 10.41], [4.359, 9.442, 12.052], [8.337, 10.475, 7.989], [10.288, 6.881, 9.3], [7.386, 8.302, 9.037], [2.055, 3.971, 9.503], [8.909, 9.794, 10.778], [5.408, 3.419, 7.592], [9.9, 5.67, 8.294], [2.438, 5.941, 13.247], [5.059, 4.504, 13.471], [10.489, 1.35, 7.577], [3.357, 1.663, 6.297], [1.3, 4.783, 10.673], [8.288, 2.269, 6.657], [-0.006, 3.917, 11.027], [2.161, 4.928, 12.025], [4.554, 4.88, 17.517], [8.118, 8.425, 10.511], [9.252, 4.658, 5.807], [2.946, 2.609, 7.578], [0.332, 9.541, 6.146], [4.747, 3.832, 12.051], [2.288, 4.052, 7.906], [7.985, 3.82, 6.338], [8.599, 2.178, 9.293], [7.514, 2.52, 10.479], [4.647, 9.438, 7.378], [2.754, 10.17, 9.484], [0.233, 6.815, 6.124], [1.908, 10.267, 8.096], [6.268, 4.406, 8.582], [8.918, 1.454, 7.895], [4.84, 5.424, 5.974], [5.557, 9.881, 16.089], [10.433, 8.205, 8.373], [10.29, 3.388, 13.596], [6.66, 3.978, 10.061], [7.622, 9.087, 7.652], [9.125, 7.129, 10.42], [4.16, 0.255, 6.524], [5.475, 5.844, 8.549], [9.856, 2.907, 12.134], [4.175, 7.852, 7.13], [10.364, 5.351, 6.762], [8.543, 8.26, 6.599], [1.026, 4.237, 6.905], [5.06, 1.903, 14.896], [6.212, 5.624, 13.251], [4.233, 2.712, 5.38], [6.385, 1.432, 10.681], [5.255, 3.833, 5.996], [9.379, 3.914, 16.486], [6.691, 0.436, 24.397], [9.285, 2.066, 20.463], [6.694, 3.935, 24.407], [1.44, 0.433, 24.398], [2.536, 3.781, 19.597], [2.735, 9.176, 24.029], [2.723, 0.148, 20.472], [9.368, 7.45, 19.236], [9.461, 2.183, 22.638], [0.163, 0.648, 20.802], [10.429, 2.361, 18.842], [4.068, 9.67, 15.553], [9.132, 7.435, 24.45], [6.739, 5.682, 22.446], [0.454, 8.002, 14.134], [3.806, 2.006, 15.918], [6.736, 9.185, 22.44], [1.547, 5.473, 20.342], [7.859, 0.776, 20.142], [2.745, 6.967, 19.864], [5.318, 8.64, 19.91], [6.74, 2.192, 22.444], [8.069, 7.619, 20.715], [9.486, 4.273, 18.404], [1.488, 5.679, 22.446], [2.738, 2.179, 24.032], [6.692, 7.436, 24.399], [1.758, 8.795, 20.036], [8.321, 5.92, 18.29], [7.987, 9.182, 24.024], [4.208, 9.178, 22.638], [0.074, 0.433, 22.924], [7.988, 2.181, 24.028], [4.985, 1.976, 18.67], [7.988, 5.682, 24.031], [2.736, 5.677, 24.033], [0.073, 7.432, 22.925], [3.881, 7.429, 24.456], [0.456, 3.264, 15.486], [3.886, 3.928, 24.458], [9.257, 7.702, 14.912], [5.322, 7.43, 22.928], [0.336, 7.307, 20.813], [4.21, 5.68, 22.645], [1.718, 1.882, 20.026], [1.439, 7.429, 24.401], [0.077, 3.933, 22.928], [5.343, 3.84, 20.868], [4.346, -0.11, 19.146], [9.132, 0.43, 24.449], [9.459, 9.183, 22.632], [1.192, 8.908, 15.646], [3.88, 0.424, 24.451], [1.49, 2.189, 22.444], [7.942, 3.361, 19.506], [0.032, 3.887, 20.825], [5.698, 9.98, 17.668], [7.13, 9.316, 20.255], [5.327, 3.932, 22.932], [5.564, 3.453, 14.628], [6.228, 2.292, 20.164], [8.207, 0.068, 13.199], [4.212, 2.182, 22.644], [1.486, 9.18, 22.442], [9.136, 3.93, 24.452], [5.322, 0.43, 22.926], [0.349, 8.772, 18.69], [3.517, 3.26, 17.644], [1.443, 3.932, 24.406], [6.183, 0.874, 15.527], [9.46, 5.682, 22.642], [10.575, 9.395, 12.782], [0.379, 5.703, 18.708], [5.471, 0.493, 20.808], [6.212, 9.738, 13.224], [1.925, 3.994, 16.592], [4.394, 1.726, 11.435], [4.819, 1.197, 13.464], [8.977, 10.131, 16.299], [7.44, 6.101, 15.629], [2.928, 9.219, 18.301], [5.847, 5.994, 19.572], [6.056, 6.134, 11.183], [2.505, 1.414, 18.259], [8.142, 8.876, 18.534], [2.61, 6.784, 16.917], [2.485, 7.536, 12.766], [6.513, 8.841, 15.272], [2.311, 0.109, 16.441]]}, "notes_on_the_results": {"known_limit": "Where our DFT code holds a lanthanide's 4f shell in the core, it uses pslibrary's PAW files with an added f projector. That projector was set by agreement with VASP, so a repeat in VASP isn't wholly independent. "}, "run_times": ["melt and quench of 2 cells with the learned potential PET-MAD, 64 runs (162 atoms): 3,016 to 5,166 s each on 4 vCPUs (AMD EPYC, Intel Xeon).", "r²SCAN relaxation in our DFT code, 126 runs (162 atoms): 286 to 3,027 s each on 16 vCPUs (AMD EPYC, Intel Xeon).", "HSE06 single point in our DFT code, 4 runs (162 atoms): 567 to 840 s each on 16 vCPUs (AMD EPYC)."]}